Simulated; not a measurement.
{"formula": "Mg2InN", "space_group": "P6_3/mmc", "property": "relaxed structure and formation energy", "method": {"name": "r²SCAN", "program": "dft", "known_error": "On compounds other than oxides and halides in our tests, it missed measured formation enthalpies by 0.06 eV per atom and volumes by 1.6% on average. Its competing phases and elements may have used any of our builds. Put on one zero, their energies agreed within 0.13 meV per atom in nine of ten, but about one magnetic run in fifty ended in another state."}, "notes": ["A learned potential took the relaxation's first steps, and DFT finished it. No distortion of lower symmetry was looked for, except any that an order of spins or orbitals brings, so the crystal may be unstable against one.", "The hull is built from a list of measured and predicted phases of these elements, in the same method. Most of those were relaxed by a learned potential and then loosely by DFT, which in a few left the potential's cell as it was.", "The states at the Fermi level are averaged over about 0.1 eV.", "The formation energy is relative to hcp Mg, tetragonal In and N₂ molecules."], "values": {"formation_energy_eV_per_atom": -0.564, "energy_above_hull_meV_per_atom": 52, "cohesive_energy_eV_per_atom": 3.22, "band_gap_eV": 0.0, "states_at_fermi_level_per_eV_per_atom": 0.26, "unenhanced_sommerfeld_coefficient_mJ_per_K2_per_mol_of_atoms": 0.6, "density_g_per_cm3": 4.34, "volume_Å3_per_atom": 16.98, "magnetic_order": "none", "dimensions_of_bonding": 3, "is_polar": false, "nearest_neighbours_Å": {"Mg–N": 2.12, "In–In": 3.21}, "neighbours": {"Mg": "3 N at 2.12 Å, 9 Mg (3 at 2.76 and 6 at 3.21 Å) and 3 In at 3.34 Å", "In": "6 In at 3.21 Å and 6 Mg at 3.34 Å [anticuboctahedron]", "N": "6 Mg at 2.12 Å [NMg₆ octahedron, angles 81 to 99°]"}, "lowest_mixture_of_other_formulas": [{"formula": "Mg3N2", "space_group": "Ia-3", "share_of_atoms": 0.625, "formation_energy_eV_per_atom": -0.922, "structure_is_from": "the Materials Project"}, {"formula": "Mg2In5", "space_group": "P4/mbm", "share_of_atoms": 0.25, "formation_energy_eV_per_atom": -0.096, "structure_is_by_analogy": true}, {"formula": "Mg3In4", "space_group": "Cmmm", "share_of_atoms": 0.125, "formation_energy_eV_per_atom": -0.123, "structure_is_by_analogy": true}], "energy_above_that_mixture_meV_per_atom": 52}, "structure": {"cell": {"a": 3.211, "c": 15.21}, "sites": [["Mg", "4f", "1/3", "2/3", 0.5674], ["In", "2c", "1/3", "2/3", 0.25], ["N", "2a", 0, 0, 0]], "relaxed_in": "r²SCAN", "before_relaxation": {"source": "a calculated one, made by putting other elements into a structure from the Materials Project or the Crystallography Open Database and relaxing it with the learned potential PET-OMat", "space_group": "P6_3/mmc", "cell": {"a": 3.251, "c": 15.142}, "sites": [["Mg", "4f", "1/3", "2/3", 0.5681], ["In", "2c", "1/3", "2/3", 0.25], ["N", "2a", 0, 0, 0]]}}, "notes_on_the_results": {"notes": ["Through its 3 N, Mg shares edges with 3 Mg, and corners with 9 Mg (Mg–N–Mg 99 to 180°). That count leaves out In.", "Another structure of this formula, one built by analogy with a form of Ca₂InN, in space group Cmcm, lies 9 meV per atom above the crystal.", "No lower state came from starting with parallel or opposed spins.", "Its electrons could fill whole bands, but these overlap the next by at least 1.07 eV."]}, "run_times": {"relaxation_and_ground_state": ["The learned potential PET-MAD, first guess at the structure, which DFT may not use (8 atoms): 12 s on 4 vCPUs (Intel Xeon).", "r²SCAN single point, 6 runs (8 atoms): from 4 s (98 k-points, spin-polarised) to 11 s (363 k-points, spin-polarised, light settings) on 4 vCPUs, summing to 42 s.", "r²SCAN single point, 3 runs (spin-polarised, light settings): from 11 s (16 atoms, 216 k-points) to 20 s (32 atoms, 108 k-points) on 16 vCPUs, summing to 43 s.", "r²SCAN relaxation (8 atoms, 432 k-points, 6 steps): 8 s on 4 vCPUs (AMD EPYC).", "r²SCAN relaxation (8 atoms, 900 k-points, 5 steps): 10 s on 16 vCPUs (AMD EPYC).", "r²SCAN single point with band energies (8 atoms, 432 k-points, bands at 150 k-points): 12 s on 4 vCPUs (Intel Xeon 6975P-C).", "Together these used 19 vCPU-minutes."]}}